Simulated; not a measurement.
{"step": "Ir(CH2CHCH2)(CO)3* + O* → Ir(CH2CCH2)(CO)3* + OH*", "covered_by": "O*, 12 in the cell, or 7.4 a nm²", "face": "Ir(111)", "about": "Part of a network of reactions for the thermal atomic layer deposition of Ir on itself. The slab was cut from the crystal at rev-vdW-DF2's lattice (a = 3.859 Å), and is 11.1 Å thick, with its lowest 67% of atoms held. In rev-vdW-DF2's tests of this slab with Cl, CO and an adatom, a finer k-mesh than the energies' moved an energy of adsorption by up to 0.02 eV (1.0%), a wider cell (where the site was the same) by 0.05 eV (2.3%), and more held layers by 0.06 eV (2.9%), where the percentages are of those energies' mean size.", "method": "Plane-wave PAW DFT in our DFT code. rev-vdW-DF2 made the structures and vibrations, from starts that learned potentials proposed, and r²SCAN+rVV10, optB88-vdW and RPBE are single points on those structures. optB88-vdW is close kin to rev-vdW-DF2, so their agreement shows little. RPBE has no dispersion, so it binds large fragments too weakly, to the slab and to each other. A star marks what is adsorbed. Energies are electronic, with no zero-point energy unless they say so. PET-MAD ran with D3 dispersion. The slab is Ir150, with its lowest 100 atoms held, in a cell of 1.61 nm² by 30 Å, with a dipole correction. Its k-mesh is 2×2 shifted for structures and 3×3 shifted for energies, which are extrapolated from a Gaussian smearing of 0.2 eV. Each energy had a search for lower electronic states. rev-vdW-DF2's also tested for a magnet, and the other methods have spin only where it found one. In a bond or a structure the slab's atoms are marked (s) and the layer's (l), and z is from the slab's highest atom under the layer alone. Atoms count as bonded within 1.22 times the sum of their covalent radii plus 0.1 Å, and hollows of different stacking aren't told apart. Wavenumbers are with the slab held still, so by the reduced mass the stretch of a bond to one of its atoms is too low, by up to about half where that atom is much the lighter. The layer is held still too, so the stretch of a heavy atom's bond to one of its light atoms can be several times too low. The layer's copies are spectators, and whatever the equation names is added to them. Every structure has that same count, which stay whole on the slab but are arranged anew, and its energy is taken against the layer alone, as its own search arranged it, which needn't be the lowest way. What is added can squeeze the spectators into the rest of a small cell, which can cost more than on a wide face at this coverage. Only a metal atom that is added, bare or in a complex, may bond to spectators, and not if one of its ligands is their like. Any other bond to one counts as another species, and so as another step. Whether such a layer would form, or last at a process's temperature, isn't tested here. Each reactant and product is at its lowest found, in a cell of its own with the whole layer. But Ir(CH2CHCH2)(CO)3* was sought by landing the free molecule, so a lower form may lie behind a barrier. A path may pass through such a form, and the values still count from the given one.", "the_layer_alone_in_rev-vdW-DF2": {"copies_by_their_bonds": {"O to 3 Ir": 12}}, "search": "The learned potential PET-MAD began 18 scans and 40 guesses with the bonds half made, tried tops in 64 further arrangements of the spectators, and refined the lowest. A further search put DFT's top on the clean face among the spectators. Another search began from a low pose of Ir(CH2CHCH2)(CO)3* that DFT had relaxed. DFT tried only the lowest few paths, and a lower one may exist. Moves between sites, of the spectators too, are taken to be faster than the step.", "known_errors": ["Against 15 barriers of small molecules on Ru, Rh, Ir and NiAl, derived from measurements (three are those of functionals that match molecular beams, one of them RPBE), the mean absolute error was 0.41 eV (46% of the mean size) in rev-vdW-DF2, 0.50 (55%) in r²SCAN+rVV10, 0.35 (39%) in optB88-vdW and 0.16 (18%) in RPBE. On average rev-vdW-DF2 put the 7 from the gas 0.56 eV (77%) too low, the 5 splittings on the surface 0.29 eV (31%) too low and the 3 recombinations 0.28 eV (22%) too high. In rev-vdW-DF2, 29 differences between them of over 0.2 eV (0.87 on average) were 58% off, and 86% had the right sign. So rev-vdW-DF2 missed our pass mark (0.2 eV and 25%, with differences under 50% off and 85% right in sign). RPBE met it. Trends between faces are barely tested. No measured case had a halogen, a precursor or a large ligand, or was on Mo or a silicide.", "In all 26 whole reactions that were checked against tabulated enthalpies (of metal halides, carbonyls and RuO₄), all four methods put the way from the gaseous precursor to the film too far uphill, by a mean 1.6 to 1.9 eV a molecule (47% to 57% of the mean size). Their spread doesn't show this error, and how it's shared among the steps is unknown.", "That check is of clean faces. Among spectators only two values were checked, water's binding among O on Ru and CO's barrier to burning among O on Rh (with 0.44 of a layer, against the measured 0.5), and the mean absolute error was 0.18 eV (20% of the mean size) in rev-vdW-DF2, 0.33 (37%) in r²SCAN+rVV10, 0.18 (21%) in optB88-vdW and 0.27 (30%) in RPBE. These are too few for a pass.", "A lower arrangement may exist. A fragment that is no step's reactant has seldom had such a start.", "Of 161 random states and tops on covered faces, a search twice as long from another seed found one lower by over 0.1 eV for 29 (18%), by 1.12 eV at most, and only a higher one for 25. It found one for 1 of the 2 that had none.", "In 14 random cases with no spin in the narrower cells, VASP's r²SCAN+rVV10 gave the saddles' heights over their two ends within 0.008 eV of this program's on average (1.0% of their mean size), and 0.04 eV at worst."], "outcome": "The top is a saddle that was converged on DFT's forces, with a negative curvature along its mode. DFT relaxations from its two sides gave the structures before and after it. Those could stop at 0.05 eV/Å, so either may be a shelf and no true minimum.", "top_above_the_reactants_eV": {"covered": {"rev-vdW-DF2": 1.59, "r²SCAN+rVV10": 1.66, "optB88-vdW": 1.55, "RPBE": 1.65, "range": "0.11 eV, 7% of their mean size (0.11 eV without RPBE)"}, "clean": {"rev-vdW-DF2": 1.49, "r²SCAN+rVV10": 1.6, "optB88-vdW": 1.52, "RPBE": 1.7}}, "rise_of_the_top_from_the_clean_face_eV": {"rev-vdW-DF2": 2.14, "r²SCAN+rVV10": 2.1, "optB88-vdW": 2.1, "RPBE": 2.3, "range": "0.20 eV, 9% of their mean size (0.04 eV without RPBE)", "signs": "agree"}, "rates": {"about": "By transition-state theory, at kT/h over the highest in free energy of the top and the two sides, with no tunnelling, diffusion or count of equivalent paths. Where two fragments meet, a constant is per site, and is to be multiplied by both coverages. The adsorbate's atoms vibrate harmonically on a rigid slab, with imaginary modes and those under 50 cm⁻¹ raised to that, which understates the entropy of what is loosely bound. They leave out the layer's own vibrations and the entropy of its arrangements. The products apart have no energy here, so no rise to them is counted.", "°C": [200, 300, 400], "forward": {"rev-vdW-DF2_zero_point_change_to_the_top_eV": -0.18, "rev-vdW-DF2_prefactor_over_the_top_at_300_°C_per_s": "3.8e+13", "log10_rate_constant_per_s": {"rev-vdW-DF2": [-1.5, 1.2, 3.1], "r²SCAN+rVV10": [-2.3, 0.6, 2.6], "optB88-vdW": [-1.2, 1.5, 3.4], "RPBE": [-2.2, 0.6, 2.6], "range": [1.1, 0.9, 0.8], "range_without_RPBE": [1.1, 0.9, 0.8]}}}, "in_rev-vdW-DF2": {"apart": {"Ir(CH2CHCH2)(CO)3*": "Ir to 3 Ir; C to 1 Ir (×2); C to 3 Ir", "O*": "O to 3 Ir"}, "along_the_path": {"before": {"eV_against_the_top_on_the_structures_mesh": -0.51, "parting_C5–H6_Å": 1.11, "forming_H6–O16_Å": 2.38, "bonded": "Ir to 3 Ir; C to 1 Ir (×3); O to 3 Ir"}, "top": {"eV_against_the_top_on_the_structures_mesh": 0.0, "parting_C5–H6_Å": 1.29, "forming_H6–O16_Å": 1.36, "bonded": "Ir to 3 Ir; C to 1 Ir (×3); O to 2 Ir"}, "after": {"eV_against_the_top_on_the_structures_mesh": -0.8, "parting_C5–H6_Å": 2.25, "forming_H6–O16_Å": 0.98, "bonded": "Ir to 3 Ir; C to 1 Ir (×3); O to 2 Ir"}}, "at_the_top": {"bonds_to_the_slab_Å": {"Ir1–Ir(s)": [2.63, 2.78, 2.83], "C5–Ir(s)": [2.14], "C7–Ir(s)": [2.12], "C14–Ir(s)": [1.92], "O16–Ir(s)": [2.04, 2.09]}, "own_bonds_Å": {"Ir1–C2": 2.24, "C2–C5": 1.45, "C5–H6": 1.29, "C5–C7": 1.49, "Ir1–C10": 1.88, "C10–O11": 1.15, "Ir1–C12": 1.9, "C12–O13": 1.15, "Ir1–C14": 2.29, "C14–O15": 1.17}, "bader_charge_e": -0.52, "bader_charges_e": {"Ir1": 0.53, "C2": -0.08, "C5": -0.23, "C7": -0.12, "C10": 0.99, "O11": -1.07, "C12": 1.02, "O13": -1.07, "C14": 0.84, "O15": -1.06, "O16": -0.77}, "work_function_eV": {"the_layer_alone": 6.26, "with_it": 5.77}, "wavenumbers_cm-1": "1176i 47 60 63 75 92 101 106 129 194 210 226 261 308 311 340 370 399 431 438 456 463 477 491 517 523 529 565 617 703 807 886 990 1026 1032 1059 1132 1192 1327 1389 1433 1858 2012 2054 2947 2983 3006 3068", "to_the_nearest_spectators_Å": ["O15–O(l) 2.80", "O16–O(l) 2.93", "H8–O(l) 2.93"], "structure_Å": "Ir1 0.00 0.00 2.19; C2 -1.89 -0.87 3.02; H3 -1.61 -1.37 3.96; H4 -2.54 -0.01 3.21; C5 -2.34 -1.78 1.98; H6 -3.62 -1.95 1.92; C7 -1.75 -3.15 1.96; H8 -0.80 -3.25 2.51; H9 -2.45 -3.92 2.30; C10 1.04 -1.45 2.81; O11 1.64 -2.29 3.32; C12 0.50 1.04 3.70; O13 0.89 1.66 4.59; C14 -1.46 1.75 1.98; O15 -1.86 2.42 2.85; O16 -4.79 -2.52 1.54; Ir(s) 1.38 1.12 -0.01; Ir(s) 0.00 -1.15 -0.17; Ir(s) -1.39 1.24 0.13; Ir(s) -2.66 -1.14 -0.04; Ir(s) -1.43 -3.47 -0.11; Ir(s) -4.16 -3.50 -0.13; Ir(s) -5.48 -1.28 0.01; O(l) -4.12 2.78 1.23; O(l) -5.41 0.32 1.24; O(l) 1.29 -4.94 1.34"}}, "notes": ["Some of the clean face's values are from a cell of another width."], "doubts": ["Some of these results are doubtful; see the notes after them."], "notes_on_the_results": {"doubts": ["Ir(CH2CHCH2)(CO)3* has a ligand that touches its Ir only by another atom than the usual C, which is 2.72 Å away.", "In rev-vdW-DF2 2 of 6 starts of Ir(CH2CHCH2)(CO)3* didn't stay as they were. The lowest of those became Ir(CH2CHCH2)(CO)2* + CO*, 0.44 eV above the given state, which may be short-lived.", "Ir(CH2CHCH2)(CO)3* on the clean face has a ligand that touches its Ir only by another atom than the usual C, which is 2.81 Å away.", "Ir(CH2CHCH2)(CO)3* on the clean face is 0.35 eV higher in rev-vdW-DF2 in the lowest pose found with no bond past the usual limit.", "In rev-vdW-DF2 2 of 6 starts of Ir(CH2CHCH2)(CO)3* on the clean face didn't stay as they were. The lowest of those became Ir(CH2CHCH2)(CO)2* + CO*, 0.31 eV below the given state, which may be short-lived.", "On PET-MAD 58 of 112 starts of Ir(CH2CHCH2)(CO)3* on the clean face broke up, so it may split as it lands. Its state is only the lowest that stayed whole."]}, "run_times": ["a search for a fragment's layers with the learned potential PET-MAD (179 atoms): 2,130 s on 16 vCPUs (AMD EPYC).", "anneals by molecular dynamics, and relaxations with a learned potential, and not DFT (162 atoms): 146 s on one shared H100.", "relaxations with a learned potential, and not DFT (162 atoms): 1 s on one shared H100.", "rev-vdW-DF2 relaxation of a slab in our DFT code, 4 runs (162 atoms): 179 to 242 s each on 16 vCPUs (AMD EPYC).", "a run of our DFT code that needed more memory, 3 runs (162 to 178 atoms): 199 to 470 s each on 16 vCPUs (AMD EPYC, Intel Xeon).", "rev-vdW-DF2 single point on a slab in our DFT code, with a search for lower electronic states, 3 runs (162 to 178 atoms): 805 to 1,369 s each on 32 vCPUs (AMD EPYC, Intel Xeon).", "a search for a fragment's poses with the learned potential PET-MAD (165 atoms): 4,742 s on 16 vCPUs (AMD EPYC).", "a search for a step's saddles with the learned potential PET-MAD, 4 runs (166 to 178 atoms): 533 to 4,571 s each on 16 vCPUs (AMD EPYC, Intel Xeon).", "a search for a fragment's poses among spectators with the learned potential PET-MAD (177 atoms): 2,349 s on 16 vCPUs (Intel Xeon).", "rev-vdW-DF2 search for a saddle and its ends in our DFT code, with the learned potential PET-MAD choosing the steps, 4 runs (178 atoms): 1,626 to 11,593 s each on 16 vCPUs (AMD EPYC, Intel Xeon).", "r²SCAN+rVV10 single point on a slab in our DFT code, with a search for lower electronic states, 2 runs (162 to 178 atoms): 582 to 974 s each on 16 vCPUs (AMD EPYC, Intel Xeon).", "optB88-vdW single point on a slab in our DFT code, with a search for lower electronic states, 2 runs (162 to 178 atoms): 315 to 405 s each on 16 vCPUs (AMD EPYC, Intel Xeon).", "RPBE single point on a slab in our DFT code, with a search for lower electronic states, 2 runs (162 to 178 atoms): 204 to 339 s each on 16 vCPUs (Intel Xeon).", "rev-vdW-DF2 single point on a slab in our DFT code, with a search for lower electronic states (162 atoms): 308 s on 16 vCPUs (Intel Xeon).", "rev-vdW-DF2 force constants of an adsorbate by finite differences in our DFT code, 3 runs (178 atoms): 1,937 to 3,535 s each on 16 vCPUs (AMD EPYC, Intel Xeon)."]}